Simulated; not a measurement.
{"formula": "Rb2MnI4", "space_group": "P2_1/m", "property": "effective masses", "method": {"name": "r²SCAN+U+rVV10 without spin–orbit coupling or phonons, as the bare bands' conductivity masses, averaged over each edge's carriers at 300 K", "program": "The DFT code and BoltzTraP2 26.3.1"}, "notes": ["A carrier's mass is the harmonic mean over directions.", "The distance to the next band is the least at one k-point, among the states within 0.1 eV of the edge.", "The masses are averaged over magnetic domains.", "Spin–orbit coupling on its heavy atoms can change the masses markedly.", "The moments are held in their order, which a real crystal may have lost at 300 K. Another order, even of nearly the same energy, can halve or double a heavy mass.", "Values are capped at 50 mₑ. A heavier mass is only rough, and the interpolation's noise can make it far too light.", "These masses can depend strongly on the U, and with the same U two codes differed by a quarter in one of our tests. Real carriers in such a crystal may hop as small polarons, which are left out.", "The remaining notes are on the crystal's structure and ground state.", "In our tests on five chlorides and bromides, the gap in r²SCAN with a U was up to 1.5 eV too narrow.", "With spin–orbit coupling a gap in r²SCAN+U+rVV10 is usually too narrow, so it needn't be nearer the real one than the gap without.", "r²SCAN+U+rVV10 can choose the wrong magnetic order, or give one to a crystal that really has none."], "caution": "Some of these results are doubtful; see the notes after them.", "values": {"electron_mass_mₑ": 22, "electron_masses_by_direction_mₑ": {"along b": 17, "at 3° from a": 17, "at 3° from the normal to the ab plane": "over 50"}, "electron_density_of_states_mass_mₑ": 11, "effective_density_of_conduction_states_at_300_K_per_cm3": 8.7e+20, "distance_to_the_next_conduction_band_of_its_spin_eV": 0.01, "hole_mass_mₑ": 1.6, "hole_masses_by_direction_mₑ": {"along b": 0.61, "at 6° from the normal to the bc plane": 7.1, "at 6° from c": 18}, "hole_density_of_states_mass_mₑ": 2.9, "effective_density_of_valence_states_at_300_K_per_cm3": 1.2e+20, "distance_to_the_next_valence_band_of_its_spin_eV": 0.0}, "structure": {"cell": {"a": 7.817, "b": 8.126, "c": 10.185, "beta": 109.27}, "sites": [["Rb", "2e", 0.2058, 0.25, 0.0443], ["Rb", "2e", 0.2755, 0.25, 0.577], ["Mn", "2e", 0.7873, 0.25, 0.2076], ["I", "2e", 0.5785, 0.25, 0.3717], ["I", "2e", 0.6104, 0.25, 0.9291], ["I", "4f", 0.02, 0.5075, 0.2713]], "relaxed_in": "r²SCAN+U+rVV10 (U = 1.7 eV on Mn)", "starting_structure": "a calculated one, made by putting other elements into a structure from the Materials Project or the Crystallography Open Database and relaxing it with the learned potential PET-OMat"}, "ground_state": {"method": "r²SCAN+U+rVV10", "program": "dft", "energy_above_hull_meV_per_atom": 0, "magnetic_order": "antiferromagnetic"}, "notes_on_the_results": {"notes": ["Electrons: 16.6 mₑ along b, 17.4 at 3° from a and 61 at 3° from the normal to the ab plane, with a harmonic mean of 22.4. Their density-of-states mass, with all bands and valleys, is 10.6 mₑ. At the edge's own wavevector, the next band of its spin lies 0.05 eV higher. Among the states within 0.1 eV of the edge, that vertical distance falls to about 0.01 eV.", "The magnetic cell is twice as large as the crystal's primitive cell. That folds the bands, so the next band can be the same one, brought from another wavevector.", "The remaining notes are on the crystal's structure and ground state.", "The ground state's band edges weren't searched for again with spin–orbit coupling, so its gap with that may be too wide."], "on_the_method": {"known_error": "We have no test on magnets or on bands as narrow as its electrons', whose masses depend strongly on the functional and the U, and whose real carriers often hop as small polarons."}}, "run_times": {"this_property": ["r²SCAN+U+rVV10 single point with band energies, 8 runs (28 atoms, 36 k-points, spin-polarised): from 39 s (bands at 23 k-points) to 8.6 min (bands at 160 k-points) on 16 vCPUs, summing to 42 min.", "BoltzTraP2, band interpolation and Boltzmann transport (28 atoms, 36 bands, 452 irreducible k-points): 7 s on 4 vCPUs (AMD EPYC).", "Together these used 11 vCPU-hours."]}}